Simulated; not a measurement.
{"formula": "Nb3WMo8", "space_group": "Immm", "property": "optical response and colour of a metal", "method": {"name": "r²SCAN", "program": "dft", "known_error": "In our tests on 21 metals, its reflectance near 633 nm missed the measured one by 4 percentage points in the median, but by 19 to 28 in copper, TiN and AuAl₂, and in an earlier test by 38 in VN."}, "notes": ["The spectrum is that of independent particles, without local fields or spin–orbit coupling. The free electrons' damping isn't calculated, but taken as 0.1 eV. The transitions between bands are smeared by 0.1 eV, and their lifetimes, which would smooth peaks and dips, are left out.", "A reflectance is a flat surface's at normal incidence, and the colour is that of its mirror reflection in daylight. They and ε are means over polarisations. The film is free-standing and has that mean ε, and the sunlight is AM1.5G. The sphere is far smaller than the wavelength, and a value for a range is a mean over photon energy. The dip is the lowest clear local minimum from 390 to 750 nm, and its place is only rough.", "The lowest plasmon is taken as the first energy at which ε₁ rises through zero with an ε₂ under 2, or under 5 if that zero is sharp. The strongest peak of energy loss can lie far higher. Over 8 eV ε₁ often grazes zero, so the plasmon can be many eV wide, and another zero could have counted. Its energy hasn't been tested against measurement."], "values": {"unscreened_plasma_energy_of_free_electrons_eV": 6.97, "least_unscreened_plasma_energy_over_polarisations_eV": 6.76, "polarisation_of_plasmon_and_onset": "none, as they are those of the mean ε", "lowest_plasmon_eV": 11.01, "interband_onset_eV": null, "reflectance_percent": {"450 nm": 60, "550 nm": 56, "633 nm": 59, "650 nm": 60}, "permittivity_at_633_nm": {"ε1": -1.6, "ε2": 26}, "dip_in_reflectance": {"wavelength_nm": 560, "reflectance_percent": 56}, "interband_ε2": {"0.5 eV": 36, "0.75 eV": 26, "1 eV": 34, "1.25 eV": 37, "1.5 eV": 33, "2 eV": 25, "3 eV": 23, "5 eV": 21}, "plasmonic_quality_−ε1/ε2_at_633_nm": 0.06, "colour_CIELAB": {"L*": 80, "a*": 2, "b*": -2, "C*": 3}, "sunlight_absorbed_by_an_opaque_piece_percent": 34, "daylight_through_a_10_nm_film_percent": 16, "width_of_hyperbolic_range_eV": 0.0, "absorption_of_a_small_sphere_in_water_um2_per_um3": {"400 to 700 nm": 9.8, "700 to 1350 nm": 3.9}, "mean_interband_ε2_from_800_to_2500_nm": 32}, "structure": {"cell": {"a": 4.501, "b": 9.017, "c": 9.57}, "sites": [["Nb", "2a", 0, 0, 0], ["Nb", "4h", 0, 0.2491, 0.5], ["W", "2d", 0.5, 0, 0.5], ["Mo", "4i", 0, 0, 0.332], ["Mo", "4j", 0.5, 0, 0.1708], ["Mo", "8l", 0, 0.252, 0.1694]], "relaxed_in": "r²SCAN", "starting_structure": "a calculated one from the Alexandria database"}, "ground_state": {"method": "r²SCAN", "program": "dft", "energy_above_hull_meV_per_atom": 0, "magnetic_order": "none"}, "notes_on_the_results": {"notes": ["The free electrons' plasma energy is 6.97 eV (7.1 along a, 7.0 along b and 6.8 along c). The mean ε₁ first rises through zero at 2.05 eV, but with an ε₂ of 25 that is too damped to count as a plasmon. The lowest zero that is sharp, or has little loss, is the plasmon at 11.01 eV.", "Up to 8 eV, the mean ε₂ of the transitions between bands has local peaks of 37 at 1.2 eV and 25 at 4.6 eV. It is already over 1 at 0.3 eV, the lowest energy that is looked at, so no onset is given. A clear window, in which it stays under 1 just above the plasmon, is looked for only where the plasmon lies under 5 eV.", "At 633 nm, depending on the polarisation, it reflects 58% along a, 58% along b and 60% along c, a contrast of 2 points.", "The absorption of a small sphere of it in water has no strong, clear peak between 0.5 and 5 eV, but rises to 22 μm² per μm³ by 5 eV. The sphere's plasmon needs ε₁ near −3.5 and a small ε₂.", "From 3.31 eV to 3.57 eV, ε₁ is negative for one polarisation and positive for another, and that is the widest of several such stretches. But to count as hyperbolic it has to be larger in size than ε₂ in both, and no such range is 0.05 eV wide. Within that stretch it comes nearest at 3.39 eV, where ε is −0.75 + 21i along a, −0.73 + 21i along b and 0.73 + 20i along c."]}, "run_times": {"this_property": ["r²SCAN single point with independent-particle optics (12 atoms, 320 k-points, 80-point k-mesh for the optics, 204 bands, k·p interpolation between the k-points): 2.3 min on 4 vCPUs (AMD EPYC)."]}}